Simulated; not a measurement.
{"formula": "Zn3Te2Se", "space_group": "Cc", "property": "large polarons", "method": {"name": "r²SCAN+rVV10, by Fröhlich's model and Feynman's solution of it, from the band masses, the Born charges and the vibrations at Γ, with the response to a field in r²SCAN", "program": "dft", "known_error": "In our tests on six simple semiconductors and halides, the electrons' coupling lay within 20% of the value that follows from measurements in five (listed by Devreese, arXiv:cond-mat/0004497) and was half of it in CuCl (whose measured phonon we took from memory), and holes, edges of d or f bands and compounds of Pb, Bi or Po weren't tested."}, "notes": ["Spin–orbit coupling is left out. Where an edge is made of the levels of Te or Se, other than s levels, it can change that carrier's mass severalfold, and the other values change with the mass.", "Masses are in electron masses, at the polar phonons' energy from each band edge, and α is the Fröhlich coupling. The model leaves out short-range forces, which can trap a carrier whatever its α.", "The remaining notes are on the crystal's structure and ground state.", "The gap in r²SCAN+rVV10 is typically 20 to 30% too narrow, by our tests.", "With spin–orbit coupling a gap in r²SCAN+rVV10 is usually too narrow, so it needn't be nearer the real one than the gap without."], "values": {"electron_frohlich_coupling": 0.274, "electron_polaron_binding_meV": 7.5, "electron_polaron_mass_m_e": 0.12, "hole_frohlich_coupling": 0.559, "hole_polaron_binding_meV": 15, "hole_polaron_mass_m_e": 0.52, "mean_longitudinal_polar_phonon_meV": 27}, "structure": {"cell": {"a": 7.269, "b": 12.589, "c": 7.265, "beta": 109.43}, "sites": [["Zn", "4a", 0, 0.0751, 0], ["Zn", "4a", 0.0044, 0.2396, 0.5187], ["Zn", "4a", 0.0268, 0.4165, 0.0199], ["Te", "4a", 0.3847, 0.0846, 0.1374], ["Te", "4a", 0.3854, 0.253, 0.6371], ["Se", "4a", 0.3853, 0.42, 0.1382]], "relaxed_in": "r²SCAN+rVV10", "starting_structure": "a calculated one from the Alexandria database"}, "ground_state": {"method": "r²SCAN+rVV10", "program": "dft", "energy_above_hull_meV_per_atom": 13, "magnetic_order": "none"}, "notes_on_the_results": {"notes": ["ε∞ is 7.43 and ε₀ is 10.1, and 1/ε∞ − 1/ε₀, as a mean over directions, is 0.0361. The longitudinal polar modes that screen most lie at about 26 meV.", "Electrons, at Γ: the conductivity mass is 0.12, and α uses ⟨√m⟩² = 0.12. Summed over the polar modes, α is 0.27, and with a mean phonon of 27 meV the length √(ħ/2mω) is 34.6 Å. The polaron is bound by 7.5 meV, and its mass is 0.12.", "Holes, at Γ: the conductivity mass is 0.46, and α uses ⟨√m⟩² = 0.48, over 2 bands. Summed over the polar modes, α is 0.56, and with a mean phonon of 27 meV the length √(ħ/2mω) is 17.0 Å. The polaron is bound by 15.4 meV, and its mass is 0.52. With the band's anisotropy, the coupling adds to the polaron's mass, to first order, as α = 0.78 would in a round band. By direction and band, the masses run from about 0.088 to 1.9 or more, so one mass stands for them only roughly.", "Each band within 0.12 eV of an edge is calculated out to 0.4 Å⁻¹ from it, and interpolated smoothly between the calculated directions. The conductivity mass is from the carriers' mean squared speed in those bands, by Boltzmann's weights. Their kT is set to two fifths of the phonons' energy, so that a parabolic band's current would be carried at that energy.", "For the coupling and the range of masses, a band is taken as a parabola in each direction, which understates α and the polaron's mass where it flattens further out. Where it doesn't reach the phonons' energy, the parabola is fitted where it comes nearest to that, and is rough. In the coupling, a split-off band counts by its Boltzmann factor at 300 K, or is left out if it's over 0.04 eV away and flat in some direction. A polaron's mass is the conductivity mass times the factor that Feynman's whole solution gives for the ellipsoid that best fits its band."]}, "run_times": {"this_property": ["r²SCAN+rVV10 finite-difference Γ-point phonons with their ground state (12 atoms, 60 k-points): 6.8 min on 4 vCPUs (AMD EPYC 9R45).", "r²SCAN DFPT permittivity and Born charges with their ground state (12 atoms, 60 k-points, 5×5×5 k-mesh for the density and further k-points of its own for the field's response): 9.6 min on 4 vCPUs (Intel Xeon).", "r²SCAN+rVV10 single point with band energies (12 atoms, 36 k-points, bands at 105 k-points): 25 s on 16 vCPUs (AMD EPYC).", "r²SCAN+rVV10 single point with band energies, 3 runs (12 atoms, 36 k-points): from 18 s (bands at 8 k-points) to 3.4 min (bands at 169 k-points) on 4 vCPUs, summing to 4.1 min.", "Together these used 89 vCPU-minutes."]}}